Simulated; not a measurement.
{"formula": "Ba2Y(CO3)2F3", "space_group": "Pbcn", "property": "point defect", "of": {"defect": "N on O's site", "site": ["O", "8d", 0.202, 0.1197, 0.8552]}, "method": {"name": "DD-RSH-CAM supercell at one k-point, with the atoms held where r²SCAN left them after a search in PBEsol, and corrected for its size", "program": "VASP 6.6.1, with our DFT code for the band gap and the permittivities, and pydefect 0.10.1 for the correction", "known_error": "Four deep acceptors' levels were 0.4 to 1.2 eV deeper than measured."}, "notes": ["Only the nearest neighbours are listed, so longer bonds may be left out.", "The remaining notes are on the crystal's structure and ground state.", "The gap in r²SCAN is typically 20 to 30% too narrow, by our tests."], "caution": "Some of these results are doubtful; see the notes after them.", "structure": {"cell": {"a": 9.467, "b": 6.96, "c": 11.805}, "sites": [["Ba", "8d", 0.1203, 0.2382, 0.0711], ["Y", "4c", 0, 0.7726, 0.25], ["C", "8d", 0.1943, 0.4795, 0.3204], ["O", "8d", 0.0894, 0.4797, 0.8862], ["O", "8d", 0.1876, 0.4562, 0.7176], ["O", "8d", 0.202, 0.1197, 0.8552], ["F", "4c", 0, 0.1003, 0.25], ["F", "8d", 0.0941, 0.1504, 0.578]], "relaxed_in": "r²SCAN", "starting_structure": "a measured one from the Crystallography Open Database"}, "values": {"host_band_gap_eV": 10.13, "stable_charges": [1, 0, -1], "transition_levels": [{"charges": "+1/0", "above_valence_band_eV": 2.82, "below_conduction_band_eV": 7.31}, {"charges": "0/-1", "above_valence_band_eV": 5.15, "below_conduction_band_eV": 4.98}]}, "ground_state": {"method": "r²SCAN", "program": "our DFT code", "energy_above_hull_meV_per_atom": 0, "magnetic_order": "none"}, "notes_on_the_results": {"notes": ["Charges from +1 to −1 were calculated, in a supercell of 112 atoms whose images lie 11.7 Å apart. There, at one mean-value k-point, away from Γ, VASP relaxed eleven defect structures with PBEsol, and then, with r²SCAN, the best at each charge that the defect held. A relaxation stops, often at its first step in the second functional, once it is predicted to gain under 4 meV more in the first or 8 meV in the second, and that gain is counted. One that runs out of steps may have up to 50 meV left. The size correction (after Kumagai and Oba) uses a static permittivity of 7.8 to 9.8 by axis. Of three sites it is on the one that is lowest at a charge of −1, by 0.01 and 0.01 eV in PBEsol. Its other charges were started only there, and on another site its levels may differ.", "VASP then ran DD-RSH-CAM on three of the defect's structures and on the perfect cell, with the atoms held. Those are the states that were stable in r²SCAN or might become so, and the hybrid hasn't tested any other charge. The valence-band top is the perfect cell's highest level, moved by r²SCAN's step from its k-point to the true top, and the gap of 10.1 eV is DD-RSH-CAM's by our DFT code. DD-RSH-CAM's share of exact exchange falls from 100% at short range to 37% at long range, which is the inverse of the crystal's electronic permittivity, and is half way between at 0.3 Å.", "As the Fermi level rises through the gap, the defect's charge goes from +1 to 0, then −1. (+1/0) lies 2.82 eV above the valence-band top and 7.31 eV below the conduction-band bottom. (0/−1) lies 5.15 eV above the valence-band top and 4.98 eV below the conduction-band bottom.", "Counting from the valence-band top, the study from r²SCAN's energies, in HSE06's gap of 7.4 eV, has (+1/0) at 1.14 eV; (0/−1) at 3.10 eV. That puts (+1/0) 6.22 eV and (0/−1) 4.26 eV below HSE06's conduction-band bottom.", "At a charge of −1, it has 1 C at 1.27 Å, where O had 1 C at 1.27 Å. At a charge of 0, with one unpaired electron and 76% of the atoms' spin on one N, it has 1 C at 1.30 Å, where O had 1 C at 1.27 Å. At a charge of +1, it has 1 C at 1.35 Å and 1 F at 1.61 Å, where O had 1 C at 1.27 Å, and lies 0.8 Å off the site.", "At a charge of +1, DD-RSH-CAM leaves a force of 1.3 eV/Å, net of any in the perfect cell, on an atom, so that state might gain up to some tenths of an eV by relaxing.", "In the study in r²SCAN, the last hole at a charge of +1 is bound hardly more deeply, if at all, than one that traps itself in the perfect crystal, which gains 1.07 eV with its self-interaction avoided. So it may belong or pass to the host, and that charge may not be stable. In our tests on nine oxides of Zn, Cd or main-group metals, DD-RSH-CAM's gap was always wider than the measured one, by 0.7 eV on average. So this gap may be too wide, and levels may lie nearer one edge or both than is given."]}, "run_times": {"this_property": ["Our DFT code, r²SCAN DFPT permittivity and Born charges with their ground state (56 atoms, 12 k-points, further k-points of its own for the field's response): 35 s on 16 vCPUs (AMD EPYC).", "Our DFT code, RPA@r²SCAN dielectric matrix at one q-point with its ground state (56 atoms, 2 k-points, 3,245 empty bands, 100 eV screening cutoff): 5.3 min on 16 vCPUs (AMD EPYC).", "Our DFT code, DD-RSH-CAM single point (56 atoms, 8 k-points): 3.3 min on 32 vCPUs (AMD EPYC).", "Our DFT code, DD-RSH-CAM's screened stand-in single point with band energies (56 atoms, 8 k-points, bands at 5 k-points): 6.5 min on 32 vCPUs (AMD EPYC).", "Our DFT code, r²SCAN single point (56 atoms, 12 k-points): 17 s on 4 vCPUs (AMD EPYC 9R45).", "Our DFT code, HSE06 single point with band energies (56 atoms, 8 k-points, bands at 5 k-points): 6.5 min on 32 vCPUs (AMD EPYC).", "Our DFT code, r²SCAN single point with band energies (56 atoms, 45 k-points, bands at 4 k-points): 25 s on 16 vCPUs (AMD EPYC).", "Our DFT code, r²SCAN DFPT Γ-point phonons, permittivity and Born charges with their ground state (56 atoms, 12 k-points, further k-points of its own for the field's response): 4.3 min on 16 vCPUs (AMD EPYC).", "pydefect, finite-size charge corrections, 12 runs: 2 to 4 s each on 4 vCPUs (AMD EPYC), summing to 32 s.", "Its runs, timed or not, include those on the perfect crystal, and the semilocal search for the defect's structures."]}}